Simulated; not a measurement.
{"formula": "HgZnTe2", "space_group": "Pna2_1", "property": "orbital make-up of the electronic states", "method": {"name": "r²SCAN+rVV10, with Löwdin's projections of the states", "program": "our DFT code", "known_error": "In our tests on 61 crystals, our DFT code and VASP agreed within 0.05 eV on a centre and 1 point on a share nine times in ten, but another choice of orbitals often changes a share by 10 to 60% of itself, and typically moves a centre by 0.1 eV, or by 0.3 for an early metal's d and 0.7 for a metal's p."}, "notes": ["Our DFT code projects the states on free atoms' orbitals, made orthogonal by Löwdin's method, and our own script averages over energy, so counts and shares are approximate.", "A shell's centre is the mean energy of the middle 80% of its filled states, over all its element's atoms, and its marks are the means around their 10% and 90% points. Its count includes its share of the bonds, so a formally empty shell has one too.", "In our tests against measurement (in arXiv:1505.05245 and arXiv:2007.11150), r²SCAN put the d states of Zn and Cd 1.6 to 3.2 eV too high.", "Energies are from the valence-band top, and states are counted down to −17 eV. A shell may have gaps between its marks, so its centre is a mean and needn't be a level. Weight in a distant band can pull a mark far out, and the centre too.", "The shares of the highest filled and the lowest empty state are means over any states that are degenerate with them. Those within 0.3 eV can differ, since a flatter band nearby can outweigh that state.", "These states are calculated without spin–orbit coupling, which would split Hg 5d and Te 5p, and could mix or swap the make-up of the band edges.", "The remaining notes are on the crystal's structure and ground state.", "The ground state's two gaps alone don't show whether spin–orbit coupling has inverted the bands.", "Without spin–orbit coupling, a narrow gap in r²SCAN+rVV10 of a compound of Sb, Te, Hg or Tl can be too wide as well as too narrow.", "With spin–orbit coupling a gap in r²SCAN+rVV10 is usually too narrow, unless the bands are inverted, so it needn't be nearer the real one than the gap without."], "caution": "Some of these results are doubtful; see the notes after them.", "structure": {"cell": {"a": 7.673, "b": 8.883, "c": 7.317}, "sites": [["Hg", "4a", 0.0865, 0.1242, 0], ["Zn", "4a", 0.079, 0.6255, 0.0032], ["Te", "4a", 0.0714, 0.6139, 0.6428], ["Te", "4a", 0.0948, 0.1362, 0.6148]], "relaxed_in": "r²SCAN+rVV10", "starting_structure": "a calculated one from the Alexandria database"}, "values": {"filled_shells": {"Hg 5d": {"electrons_per_atom": 10.0, "centre_eV": -6.97, "lower_mark_eV": -7.2, "upper_mark_eV": -6.2}, "Zn 3d": {"electrons_per_atom": 10.0, "centre_eV": -7.08, "lower_mark_eV": -7.2, "upper_mark_eV": -6.8}, "Te 5s": {"electrons_per_atom": 1.9, "centre_eV": -11.3, "lower_mark_eV": -11.8, "upper_mark_eV": -7.5}, "Te 5p": {"electrons_per_atom": 4.9, "centre_eV": -2.49, "lower_mark_eV": -5.8, "upper_mark_eV": -0.9}}, "shares_within_0.3_eV_of_the_valence_band_top_percent": {"Te 5p": 90, "Hg 5d": 5, "Zn 3d": 2, "the rest": 3}, "shares_within_0.3_eV_of_the_conduction_band_bottom_percent": {"Te 5s": 25, "Te 5p": 16, "the rest": 59}, "shares_of_the_highest_filled_state_percent": {"Te 5p": 91, "Hg 5d": 5, "Zn 3d": 2, "the rest": 2}, "shares_of_the_lowest_empty_state_percent": {"Te 5s": 29, "Te 5p": 5, "the rest": 66}}, "ground_state": {"method": "r²SCAN+rVV10", "program": "our DFT code", "energy_above_hull_meV_per_atom": 8, "magnetic_order": "none"}, "notes_on_the_results": {"notes": ["At the conduction-band bottom the band is so light that few k-points lie near it, so the shares within 0.3 eV of it may be off by 10 points.", "The rest of the states lies in shells that aren't named, such as most elements' outer s, or in no orbital, as between the atoms. At the conduction-band bottom it is so large that the named shells are a poor description. Most metals' empty p shells aren't projected on, so their neighbours' counts and shares take in part of that weight.", "The remaining notes are on the crystal's structure and ground state.", "Another structure of this formula, one built by analogy in space group I-42d, lies 5 meV per atom below the crystal."]}, "run_times": {"this_property": ["Our DFT code, r²SCAN+rVV10 single point with density of states (16 atoms, 4×4×4 k-mesh, 448-point k-mesh for the density of states): 92 s on 16 vCPUs (AMD EPYC)."]}}